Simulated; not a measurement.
{"subject": "Segregation of Pb to the coincidence interface of Cu(111) with β-Si3N4(0001)", "series": ["Guests at the coincidence interface of Cu(111) with β-Si3N4(0001), in which the guest changes", "Pb at the interfaces of Cu (fcc), in which the other material or the faces that meet changes"], "method": "Plane-wave PAW r²SCAN, at a cutoff of 510 eV, with no spin–orbit coupling, zero-point energy or entropy. The periodic cell has 116 sites and one guest for every 0.50 nm² of the interface, 7.6 Å from its images. Its size is fixed, and its second interface, whose atoms are held, is 14.0 Å away across the Cu. The learned potential PET-MAD proposed forms at the interface from 20 starts. r²SCAN relaxed 5 of those forms, mostly the likeliest to be lowest. The perfect crystal, in a cell of 108 sites, was searched likewise. The starts had the guest both on sites and in holes, and an atom that it replaces goes to the perfect crystal. A guest beside a vacancy wasn't tried, and a large one may lie lower there. Nor was it tried on the sites of the Si3N4 or inside that, where it may lie lower. Relaxations ran to 0.015 eV/Å, looser than the program's default, on 6 k-points with a Gaussian smearing of 0.25 eV. Each energy is a single point on 42 k-points, at a smearing of 0.15 eV, with a search for lower electronic states, extrapolated to no smearing. In those the program solves a few k-points and interpolates to the rest, which isn't its default, and the search's trials take a coarser mesh. The other cells' meshes are about as dense. The other methods are such single points on r²SCAN's lowest structures, scaled to their own volume of Cu: PBEsol (480 eV, lengths × 0.9964) and RPBE (480 eV, lengths × 1.0269). Neighbours are an element's atoms up to 1.25 times as far as its nearest. A segregation energy is a form's energy less that of the guest's lowest form in the perfect crystal, so a negative one means that the interface binds it. Whether the guest would dissolve or precipitate isn't tested.", "known_errors": "In our tests on 6 cases at interfaces, twice the area moved the lowest segregation energy by 0.04 eV on average (8% of the mean size, and at most 0.11 eV), and the change in the work of separation by 0.07 eV on average (8% of the mean size, and at most 0.18 eV). Harder searches on other potentials found a form over 0.05 eV lower, in the bulk or at the interface, in none of 20 random cases, and on the faces in 4 of 20. None of those tests had a compound wire or SiO2. ", "lab_check": "Too few measurements could be compared to pass or fail our segregation energies at interfaces. Against the only one, a loosely measured enthalpy at Al's interface with Al₂O₃, r²SCAN bound the guest too weakly, by 57% of the measured size.", "clean_interface": {"method": "r²SCAN", "surface_cells_of_wire_and_partner": [9, 1], "angle_between_their_shortest_lattice_vectors_deg": 0.0, "wire_strain_percent": 0, "partner_principal_strains_percent": [-0.3, -0.3], "wire_thickness_A": 14.0, "partner_thickness_A": 11.8, "wire_atoms_in_a_full_layer": 9, "wire_atoms_added_at_the_interface": -3, "wires_outer_layers": [{"atoms": 6, "spacing_from_the_partners_first_layer_A": 1.36}], "pairs_across_the_interface": {"Cu-N": {"shortest_A": 2.0, "within_2.44_A": {"pairs_per_nm2": 12.0, "mean_A": 2.01}}, "Cu-Si": {"shortest_A": 2.43, "within_2.92_A": {"pairs_per_nm2": 12.0, "mean_A": 2.51}}}, "work_of_separation_J_m2": 2.74, "parted_face": "The faces keep the interface's own arrangement or number of atoms, so they aren't both perfect.", "work_of_adhesion_against_a_perfect_face_J_m2": 2.17, "work_of_parting_one_layer_within_the_wire_J_m2": 2.68, "found_by": "learned potentials' searches over translations and the number of the wire's atoms, with the lowest forms relaxed in r²SCAN. The orientation and termination were chosen, and the interface was kept sharp."}, "in_the_perfect_crystal": [{"form": "in place of Cu", "r²SCAN": {"site_without_the_guest": {"neighbours": "12 Cu at a mean 2.53 Å", "Voronoi_volume_A3": 11.4}, "guest_to_neighbours_A": {"Cu": [2.65, 2.65, 2.65, 2.65, 2.65, 2.65, 2.65, 2.65, 2.65, 2.65, 2.65, 2.65]}, "guest_Voronoi_volume_A3": 13.2, "largest_move_of_the_host_A": 0.12, "guest_Bader_charge_e": 0.12}}], "at_the_interface": [{"form": "in place of Cu, 2.8 Å from the plane (the roomiest site)", "such_places_per_nm2": 6.02, "r²SCAN": {"site_without_the_guest": {"neighbours": "10 Cu at a mean 2.51 Å", "Voronoi_volume_A3": 13.0}, "guest_off_that_site_A": 0.45, "guest_to_neighbours_A": {"Cu": [2.58, 2.59, 2.62, 2.62, 2.62, 2.7, 2.71, 2.88, 2.91, 2.92], "N": [3.16, 3.58], "Si": [3.36, 3.53]}, "guest_Voronoi_volume_A3": 15.7, "largest_move_of_the_host_A": 0.33, "guest_Bader_charge_e": 0.28, "segregation_energy_eV": -0.82}}, {"form": "in place of Cu, 2.7 Å from the plane", "such_places_per_nm2": 6.02, "r²SCAN": {"site_without_the_guest": {"neighbours": "11 Cu at a mean 2.53 Å", "Voronoi_volume_A3": 12.3}, "guest_off_that_site_A": 0.31, "guest_to_neighbours_A": {"Cu": [2.54, 2.55, 2.56, 2.61, 2.63, 2.68, 2.71, 2.71, 2.75, 2.76, 2.84], "Si": [3.39]}, "guest_Voronoi_volume_A3": 14.2, "largest_move_of_the_host_A": 0.27, "guest_Bader_charge_e": 0.15, "segregation_energy_eV": -0.24}}, {"form": "in place of Cu, 0.7 Å from the plane", "such_places_per_nm2": 6.02, "r²SCAN": {"site_without_the_guest": {"neighbours": "1 N at a mean 2.01 Å, 7 Cu at a mean 2.57 Å and 3 Si at a mean 2.94 Å", "Voronoi_volume_A3": 12.8}, "guest_to_neighbours_A": {"N": [2.34], "Cu": [2.56, 2.6, 2.61, 2.66, 2.68, 2.81, 2.82], "Si": [2.81, 3.27, 3.34, 3.48]}, "guest_Voronoi_volume_A3": 15.3, "largest_move_of_the_host_A": 0.27, "guest_Bader_charge_e": 0.49, "segregation_energy_eV": -0.16}}, {"form": "in place of Cu, 2.7 Å from the plane (the tightest site)", "such_places_per_nm2": 6.02, "r²SCAN": {"site_without_the_guest": {"neighbours": "12 Cu at a mean 2.53 Å", "Voronoi_volume_A3": 11.4}, "guest_to_neighbours_A": {"Cu": [2.58, 2.59, 2.61, 2.61, 2.62, 2.62, 2.64, 2.66, 2.66, 2.68, 2.68, 2.69]}, "guest_Voronoi_volume_A3": 13.0, "largest_move_of_the_host_A": 0.17, "guest_Bader_charge_e": 0.06, "segregation_energy_eV": 0.09}}, {"form": "in place of Cu, 0.7 Å from the plane", "such_places_per_nm2": 6.02, "r²SCAN": {"site_without_the_guest": {"neighbours": "1 N at a mean 2.00 Å, 7 Cu at a mean 2.52 Å and 2 Si at a mean 2.69 Å", "Voronoi_volume_A3": 12.2}, "guest_to_neighbours_A": {"N": [2.33], "Cu": [2.56, 2.59, 2.6, 2.64, 2.65, 2.68, 2.7], "Si": [2.57, 3.2]}, "guest_Voronoi_volume_A3": 14.5, "largest_move_of_the_host_A": 0.35, "guest_Bader_charge_e": 0.25, "segregation_energy_eV": 0.1}}], "lowest_form": {"segregation_energy_eV": {"r²SCAN": -0.82, "PBEsol": -0.83, "RPBE": -0.82}, "agreement": "The methods agree on the sign. In r²SCAN, PBEsol and RPBE the interface binds the guest. They span 0.01 eV, or 1% of the largest."}, "cohesion": {"method": "The cell is parted between its two materials by 13 Å of vacuum, with a dipole correction, and relaxed. The change in the work of separation is the guest's energy on the faces less that in its lowest form at the interface (Rice and Wang's measure), so a positive one strengthens it and a negative one embrittles it. This is ideal brittle parting, with no plasticity, and it matters only as far as the guest gathers there. r²SCAN relaxed 4 of the potential's forms on the faces. Some places that would also draw an added Cu atom out of the perfect crystal aren't counted for an added guest. The two materials stay joined at the cell's second interface.", "lab_check": "This sort missed its lab check, of the sign of a guest's effect on adhesion. With the guest in the lowest form that counted on either face, r²SCAN (in some cases r²SCAN+rVV10) had the right sign in 12 of 13 cases where it lowers a measured adhesion, and in 6 of 11 where it raises one (3 of 11 before we found values on oxides' faces unsound, and stopped counting them). With the guest kept on the wire's face those were 9 of 13 and 9 of 11. Most of the measurements are loose, and a bare face can be far more reactive than a real one.", "doubts": ["Some of these results are doubtful; see the notes after them."], "with_the_guest_on_the_face_of_the_wire": {"form": "in place of Cu, 0.6 Å beyond the outermost plane of the face of Cu", "r²SCAN": {"site_without_the_guest": {"neighbours": "7 Cu at a mean 2.48 Å"}, "guest_off_that_site_A": 0.73, "guest_to_neighbours_A": {"Cu": [2.67, 2.68, 2.82, 2.82, 2.84, 3.08, 3.09]}, "largest_move_of_the_host_A": 0.07, "guest_Bader_charge_e": 0.25, "change_in_work_function_eV": -0.04, "segregation_energy_eV": -2.63}, "change_in_work_of_separation_eV_per_guest": {"r²SCAN": -1.81, "PBEsol": -1.72, "RPBE": -1.39}, "at_this_coverage": {"r²SCAN": {"J_m2": -0.58, "percent_of_the_clean_work": -21.2}}, "agreement": "The methods agree on the sign. In r²SCAN, PBEsol and RPBE it lowers the work of separation of the interface. They span 0.42 eV, or 23% of the largest."}, "with_the_guest_on_the_face_of_the_other_material": {"form": "added, 1.2 Å beyond the outermost plane of the face of Si3N4", "r²SCAN": {"guest_to_neighbours_A": {"N": [2.48, 2.57, 3.08], "Si": [2.76, 3.13]}, "largest_move_of_the_host_A": 0.46, "guest_Bader_charge_e": 0.82, "change_in_work_function_eV": -1.2}, "at_this_coverage": {"r²SCAN": {"J_m2": -0.54, "percent_of_the_clean_work": -19.6}}}, "notes_on_the_results": {"doubts": ["The clean Cu parts more easily within itself, so this isn't where the joint would break, and its own atoms may also gain by staying on the other face.", "So its faces are metastable, and the value of a guest that disturbs them is unsure by up to about 0.7 eV.", "The bare Si3N4 is rough and soft. "]}}, "structure": {"about": "The lowest form at the interface, relaxed in r²SCAN, in Å, from the guest outwards. The interface is normal to z.", "cell": [[7.585, 0.0, 0.0], [-3.792, 6.569, 0.0], [0.0, 0.0, 25.863]], "atoms": "Pb 0.00 0.00 0.00; Cu -2.52 -0.03 -0.51; Cu -1.21 2.22 -0.52; Cu 1.62 -0.91 1.85; Cu 1.41 2.18 -0.39; Cu -1.19 -2.30 -0.40; Cu 1.42 -2.26 -0.39; Cu 2.69 -0.07 -0.38; Cu -1.17 0.69 -2.54; Cu 0.12 -1.52 -2.48; Cu 1.39 0.68 -2.48; N -1.03 0.60 2.92; Cu 0.13 -2.89 1.67; Si -0.78 -1.13 3.07; Si 0.32 1.73 3.05; N 1.68 0.66 3.10; Cu 2.91 1.37 1.67; Cu -2.42 -1.53 -2.48; Cu 0.13 2.87 -2.49; Cu 2.65 -1.51 -2.49; Si -2.68 1.23 3.04; Cu -3.68 2.15 -0.40; N -2.40 -1.72 3.09; Cu 2.74 -3.16 1.66; Cu 3.89 -2.25 -0.37; Cu -3.70 0.69 -2.52; Cu 4.15 -0.77 1.65; Cu -2.44 2.88 -2.51; Cu -1.13 -0.79 -4.54; Cu 0.13 1.39 -4.54; Cu 1.39 -0.79 -4.55; N -0.03 -1.60 4.57; N -2.41 2.95 3.08; Si 2.52 0.16 4.51; N 0.34 2.62 4.56; Cu -2.40 1.40 -4.56; Si 1.36 -2.63 4.51; N 2.73 -1.57 4.41; Cu 0.12 -2.98 -4.54; Cu 2.66 1.40 -4.55; N -3.47 0.83 4.55; Cu 2.66 -2.99 -4.55; Cu 3.93 -0.79 -4.55; N -1.05 0.62 5.95; Si -0.86 -1.10 5.99; Si 0.33 1.65 5.99; Cu -4.95 2.86 -2.49; N 1.73 0.64 5.98; Cu 5.19 -3.14 1.68; Cu 0.13 -0.07 -6.63; Si 4.33 -2.23 4.51; Si -2.64 1.30 5.99; N -2.45 -1.79 5.98; Cu -1.11 2.09 -6.62; Cu -2.36 -0.06 -6.62; Cu -1.11 -2.26 -6.58; Cu 1.40 2.12 -6.58; Cu 1.41 -2.27 -6.60; Cu 2.67 -0.07 -6.60; N -2.45 3.02 5.98; Cu 5.18 -2.98 -4.54; N -0.06 -1.59 7.44; Cu -3.64 2.11 -6.59; Si 2.53 0.15 7.43; N 0.34 2.60 7.44; Si 1.34 -2.60 7.43; Cu 3.95 -2.26 -6.59; N 2.73 -1.57 7.41; N -3.47 0.85 7.44; Cu 1.39 0.67 -8.64; Cu 0.16 -1.53 -8.65; Si 4.31 -2.25 7.43; N -1.07 0.63 8.89; Si -0.87 -1.09 8.89; Cu -1.09 0.64 -8.92; Si 0.32 1.66 8.89; Cu -2.31 -1.53 -8.63; N 1.72 0.64 8.88; Cu 0.16 2.82 -8.65; Cu 2.70 -1.55 -8.62; Cu -2.36 2.78 -8.63; Si -2.65 1.31 8.89; N -2.45 -1.79 8.88; Cu -3.61 0.64 -8.65; N -2.47 3.03 8.88; Cu -4.89 2.83 -8.59; N -0.07 -1.57 10.34; Si 2.53 0.16 10.33; N 0.33 2.60 10.34; Si 1.33 -2.59 10.33; Cu 1.45 -0.71 -10.62; N 2.72 -1.56 10.35; N -3.48 0.86 10.34; Cu 2.66 1.38 -10.60; Cu 0.19 -3.07 -10.60; Cu -1.01 -0.90 -10.98; Cu 0.22 1.45 -10.98; Cu -2.44 1.34 -10.98; Cu 2.62 -3.08 -10.62; Cu 4.08 -0.88 -10.62; Si 4.30 -2.25 10.33; Si -0.87 -1.08 11.82; N 1.70 0.65 11.77; N -1.08 0.63 11.85; Si 0.30 1.67 11.82; N -2.45 -1.78 11.77; Si -2.66 1.31 11.82; Cu 5.29 -2.98 -10.60; N -2.48 3.02 11.77; N -0.06 -1.57 -12.61; N 0.32 2.62 -12.61; Si 2.52 0.20 -12.65; Si 1.29 -2.60 -12.65; N 2.72 -1.56 -12.65; N -3.49 0.85 -12.61; Si 4.33 -2.27 -12.65"}, "run_times": ["relaxations with the learned potential PET-MAD, which propose the guest's sites, 3 runs (108 to 116 atoms): 85 to 173 s each on 16 vCPUs (AMD EPYC, Intel Xeon).", "r²SCAN relaxation, 18 runs (108 to 117 atoms): 95 to 867 s each on 8 vCPUs (AMD EPYC, AMD EPYC 9755, Intel Xeon).", "r²SCAN single point, with a search for lower electronic states, in the DFT code, 3 runs (108 to 116 atoms): 29 to 62 s each on one H200.", "r²SCAN single point, with a search for lower electronic states, in the DFT code, 6 runs (108 to 116 atoms): 510 to 987 s each on 16 vCPUs (AMD EPYC, AMD EPYC 9755, Intel Xeon 6975P-C, Intel Xeon Platinum 8488C).", "PBEsol stresses of the perfect crystal, for its lattice, in the DFT code (1 atoms): 4 s on 16 vCPUs (AMD EPYC).", "PBEsol single point, with a search for lower electronic states, in the DFT code (108 atoms): 367 s on 16 vCPUs (Intel Xeon 6975P-C).", "PBEsol single point, with a search for lower electronic states, in the DFT code, 2 runs (108 to 116 atoms): 22 to 25 s each on one H200.", "RPBE stresses of the perfect crystal, for its lattice, in the DFT code (1 atoms): 5 s on 16 vCPUs (AMD EPYC).", "RPBE single point, with a search for lower electronic states, in the DFT code (108 atoms): 385 s on 16 vCPUs (Intel Xeon 6975P-C).", "RPBE single point, with a search for lower electronic states, in the DFT code, 5 runs (108 to 117 atoms): 30 to 35 s each on one H100.", "PBEsol single point, with a search for lower electronic states, in the DFT code, 5 runs (116 to 117 atoms): 29 to 34 s each on one H100.", "RPBE single point, with a search for lower electronic states, in the DFT code, 2 runs (116 atoms): 24 to 31 s each on one H200.", "r²SCAN single point, with a search for lower electronic states, in the DFT code, 4 runs (116 to 117 atoms): 42 to 56 s each on one H100."]}